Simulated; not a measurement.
{"formula": "Ag2SO4", "space_group": "Fddd", "property": "spin–orbit splittings at the band edges", "method": {"name": "r²SCAN with spin–orbit coupling", "program": "dft", "known_error": "In our tests on 11 semiconductors with no atom heavier than tellurium, r²SCAN's split-off energies were typically 5% under the measured ones (in Carrier and Wei, arXiv:cond-mat/0403409), while its gaps are usually too narrow, and its spin splittings have had only one test against measurement (Sakano et al., arXiv:1205.3005)."}, "notes": ["The bands, and so the gap, were made self-consistent with spin–orbit coupling, with no atom moved.", "The crystal has an inversion, which with time reversal keeps every level twofold, so no band's spins are split.", "Coordinates of k are in the reciprocal axes of the conventional cell.", "The remaining notes are on the crystal's structure and ground state.", "r²SCAN puts Cu's and Ag's filled d levels too high, so such a compound's gap is typically 0.8 to 1.5 eV too narrow, and can close."], "values": {"r²SCAN_gap_without_the_coupling_eV": 1.69, "r²SCAN_gap_with_the_coupling_eV": 1.67, "valence_top_at": "near k = (0, 0, 0.83)", "conduction_bottom_at": "Γ", "valence_spin_splitting_meV": 0, "valence_spin_splitting_coefficient_α_eV_Å": 0, "conduction_spin_splitting_meV": 0, "conduction_spin_splitting_coefficient_α_eV_Å": 0}, "measured": ["Measured: band gap 3.86 eV (orthorhombic, powder, 300 K, UV-vis-NIR diffuse reflectance).", "Measured: optical gap 3.86 eV (at room temperature, by diffuse reflectance, on a polycrystalline sample)."], "structure": {"origin_choice": 2, "cell": {"a": 5.573, "b": 10.964, "c": 12.539}, "sites": [["Ag", "16f", 0.125, 0.4262, 0.125], ["S", "8a", 0.125, 0.125, 0.125], ["O", "32h", 0.0267, 0.2955, 0.4436]], "relaxed_in": "r²SCAN", "starting_structure": "a calculated one from the Materials Project"}, "ground_state": {"method": "r²SCAN", "program": "dft", "energy_above_hull_meV_per_atom": 0, "magnetic_order": "none"}, "notes_on_the_results": {"notes": ["Without the coupling, neither edge is a threefold level that lies clear of the other bands, so no split-off energy is given.", "The remaining notes are on the crystal's structure and ground state.", "The crystal's relaxation began in space group P1 with 14 atoms in the primitive cell, and ended within 0.03 Å of the higher symmetry of space group Fddd."]}, "run_times": {"this_property": ["r²SCAN+SOC single point with band energies (14 atoms, 48 k-points, with a search for the band edges over many further k-points): 21 s on 16 vCPUs (AMD EPYC)."]}}